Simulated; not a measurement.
{"subject": "A step of wet etching: the Hf–O bond of Hf(OH)₃–OHf(OH)₃, attacked in water by OH⁻, with 4 further water molecules", "context": "The cluster is a free molecule that stands for one site of HfO₂, with no lattice to hold it. A metal starts with at most four neighbours here, fewer than it has in many solids, and so may react far more easily than its film. Its levels include its uptake of water, which is taken to be fast, so they aren't like for like with a nonmetal's. It can take up only the case's own few waters, which it shares with any second metal, so it may still have too few. The etchant is met in TMAH, KOH and ammonia baths. Clusters and etchants are crossed systematically, so this needn't be a workable etch, and one step's rate isn't a film's etch rate.", "cluster_smiles": "[OH][Hf]([OH])([OH])[O:2][Hf:1]([OH])([OH])[OH]", "etchant_smiles": "[OH-:3]", "numbered_atoms": "1 is the centre, 2 leaves it, and 3 or an atom like it attacks. Protons on N, O, S and halogens are free to move, so the names are of the starting forms.", "total_charge": -1, "method": {"search": "A learned potential (OrbMol-v2), with a correction for the solvent that we fitted to DFT, searched at random for the complexes, intermediates and saddles, with protons passing directly or by way of the other molecules. It kept only paths on which the named etchant breaks the named bond, though a water may bind the centre too, and which leave the cluster's other bonds whole. So an attack by another of the molecules, on another bond or on a capping group may be faster. It also left out structures with a further bridge to a metal, which can be much lower. Most of that search ran on a quicker network that we taught to copy the potential, which then refined the lowest. A second search tried more of the waters on each metal, and other ways of sharing them and their protons, at the minima and saddles of the likelier paths, and a third did so again at those that then seemed to decide the barrier. DFT converged those that seemed clearly lower, and ωB97M-V chose among them. B3LYP-D4 binds each of a metal's ligands about 10 kJ/mol more weakly than ωB97M-V. That, and its liking for H₃O⁺, were then allowed for in choosing those forms, the paths and the side wells. All structures are closed shells, so no path by way of radicals, or of the solid's own electrons and holes, was searched.", "structures_and_vibrations": "B3LYP-D4 in PySCF, in a C-PCM continuum of water with SMD's radii (but at least 2 Å for metals), then converged the lowest candidates, followed each saddle downhill to both its ends by relaxations in short steps, and gave the vibrations, by differences of its forces. Its basis is def2-SVP on H to F, and def2-TZVP on heavier atoms without the main groups' f functions, with diffuse functions on N, chalcogens and halogens. Every structure, vibration and energy here is from DFT or beyond. ", "energies": "Final energies are single points by PySCF, in the def2-TZVPD basis with density fitting, in SMD's continuum of water at 25 °C, with SMD18's radii for Br and I and at least 2 Å for each metal. Elements past Kr have def2's scalar-relativistic core potentials, and there is no other relativity, no spin–orbit coupling and no counterpoise correction. The second continuum is C-PCM, with 1.2 times the van der Waals radii (1.32 Å for H, and at least 2.4 Å for metals) and no surface tensions. The values in a vacuum are on the same structures. There most ions with two or more negative charges don't bind their last electrons, which only the basis holds in. CCSD(T) is a composite estimate of its basis limit in a vacuum, with ωB97M-V's solvation energy added: Hartree–Fock in quadruple zeta, MP2's correlation extrapolated from triple and quadruple zeta (both by PySCF), and Psi4's DLPNO-CCSD(T) less its local MP2 in triple zeta, with its normal cut-offs, but for a tight one on pairs and looser ones on triples. The bases are jun-cc-pV(n+d)Z for H, B to F and Al to Cl, cc-pwCVnZ for the d block, and aug-cc-pwCVnZ less its highest diffuse shell for the heavier p block, with core potentials from Cu on. The d block's outer cores and the heavier p block's d shells are correlated, and other cores are frozen. On 14 small reactions of ours, the local approximation was 0.014 eV (0.6% of their mean size) from canonical CCSD(T) on average, and at most 0.04 eV (3%), and bound every complex a little too weakly.", "charges_and_bond_orders": "Charges, Wiberg's bond orders (both in intrinsic atomic orbitals) and frontier levels are ωB97M-V's in SMD. Atoms are numbered by their lines in that point's own structure, and angles are in degrees.", "free_energies": "A free energy adds to each method's energy the zero-point and thermal terms of a rigid rotor and harmonic oscillator, with Grimme's free-rotor entropy for soft modes, at 1 mol/L. Each state is the lowest arrangement that was found for it, with no symmetry number or entropy of conformers, so values are for one bond. Changes of conformer and of hydrogen bonds, the moves of protons away from an intermediate's centre or within the reactants' and products' complexes, and a metal's uptake of water are all taken to be fast.", "barriers_and_rates": "The barrier is the largest rise in free energy along the path, from the separate reactants, their complex, or any intermediate that is reached before that rise's top. B3LYP-D4, with estimated thermal terms, judges which minima off the path are so reached. But where such a minimum seemed deep enough to raise the barrier, and its way in lay within about 30 kJ/mol of that top, ωB97M-V at 25 °C settles it for all methods. Every method's barrier is along the path that is lowest by ωB97M-V, which needn't be its own lowest. Rates are Eyring's, with no tunnelling or recrossing. The continuum is that of pure water at 25 °C at every temperature, which is a rough stand-in for a hot or concentrated bath, and its own entropy is counted in the energy. Bringing molecules together costs a gas's entropy here, so a barrier from the separate reactants probably grows too fast with temperature, by roughly 15 kJ/mol in 100 K, and these rates give no reliable activation energy."}, "known_errors": "These calculations missed their check against measurements, in every method. On 31 measured rates of molecules in water, ωB97M-V's barriers are 13 kJ/mol (17%) off on average, which is over a hundredfold in rate. It orders 49 of 53 clearly different pairs of molecules' rates rightly, but its differences are about as far off as the measured ones are large. Against 19 etch rates of Si, Ge and their compounds, each taken as one site's barrier, it's 27 kJ/mol (30%) off, and orders only 16 of 21 clear pairs rightly, so it doesn't predict selectivities. Its 22 activation energies are 30 kJ/mol (51%) too low on average. No molecule tested an oxidation, fluoride's attack on Si, or any bond of Si or Ge but Si–O, and nothing tested HfO₂, ZrO₂, a low-k film or any III–V compound but AlN. For metals, ωB97M-V's barriers are 15 kJ/mol (29%) too low on average for eight exchanges on dissolved Al and Ga. Against nine etch rates of metals' oxides they are 44 (54%) too low, and order only 8 of 14 clear pairs rightly. Water's own path also runs in such a bath, so a barrier above water's doesn't mean that this etchant slows the step. In our own tests, three new searches in place of the one, with an earlier and less thorough way of following them up, moved 102 barriers by 4 kJ/mol (6%) on average, 13 of them by over 10, and by at most 26. Converging and vibrating the structures again in a triple-zeta basis on every atom moved 21 smaller cases' barriers by 1.2 kJ/mol (1.4%) on average, and by at most 4. The forces leave out the grid's response. Adding it, on a finer grid, moved 34 structures' free energies by 0.3 kJ/mol on average (0.4% of a typical barrier), and by at most 3.", "separate_reactants": {"about": "The zero of every level is the cluster alone at 1 mol/L, and the etchant together with its waters at 1 mol/L, each in the continuum. Its metal has taken up no more water there, so the other levels include any that it then binds. The etchant's waters are arranged as in a further search, for forms with fewer hydrogen bonds, whose softer vibrations lower the free energy. ", "cluster": {"centre": "Hf6", "centre's_charge": 1.86, "centre's_neighbours": [{"atoms": "Hf6–O5", "group": "O(Hf), which leaves", "length_ang": 1.968, "bond_order": 0.92, "charge": -0.86, "hydrogen_bonds_accepted": 0}, {"atoms": "Hf6–O7", "group": "OH", "length_ang": 1.984, "bond_order": 0.88, "charge": -0.87, "hydrogen_bonds_accepted": 0, "angle_from_the_leaving_atom": 113}, {"atoms": "Hf6–O8", "group": "OH", "length_ang": 2.009, "bond_order": 0.8, "charge": -0.87, "hydrogen_bonds_accepted": 1, "angle_from_the_leaving_atom": 103}, {"atoms": "Hf6–O9", "group": "OH", "length_ang": 1.998, "bond_order": 0.85, "charge": -0.88, "hydrogen_bonds_accepted": 0, "angle_from_the_leaving_atom": 109}], "highest_filled_eV": -10.87, "lowest_empty_eV": 0.514}, "etchant_with_its_waters": {"molecules": "OH⁻ + 4 H₂O", "highest_filled_eV": -9.997}}, "mechanism": "hydrolysis, in which the metal's uptake of water isn't counted as a step of its own", "lowest_path_found": [{"point": "the reactants' complex", "molecules": "Hf₂H₁₃O₁₁⁻ + H₂O", "free_energy_at_25_C_kJ_per_mol": {"ωB97M-V": -152.8, "PBE0-D3(BJ)": -118.6, "r²SCAN-D4": -140.0, "LC-ωPBE-D3(BJ)": -145.6, "ωB97M-V in C-PCM": -209.7}, "energy_without_thermal_terms_by_ωB97M-V_kJ_per_mol": -235.5, "centre": "Hf6", "centre's_charge": 1.69, "centre's_neighbours": [{"atoms": "Hf6–O5", "group": "OH(Hf), which leaves", "length_ang": 2.223, "bond_order": 0.41, "charge": -0.82, "hydrogen_bonds_accepted": 0}, {"atoms": "Hf6–O7", "group": "OH", "length_ang": 2.065, "bond_order": 0.73, "charge": -0.92, "hydrogen_bonds_accepted": 0, "angle_from_the_leaving_atom": 87}, {"atoms": "Hf6–O8", "group": "OH", "length_ang": 2.143, "bond_order": 0.54, "charge": -0.87, "hydrogen_bonds_accepted": 1, "angle_from_the_leaving_atom": 89}, {"atoms": "Hf6–O9", "group": "OH", "length_ang": 2.104, "bond_order": 0.62, "charge": -0.91, "hydrogen_bonds_accepted": 1, "angle_from_the_leaving_atom": 87}, {"atoms": "Hf6–O10", "group": "OH", "length_ang": 2.135, "bond_order": 0.56, "charge": -0.86, "hydrogen_bonds_accepted": 1, "angle_from_the_leaving_atom": 80}, {"atoms": "Hf6–O11", "group": "OH", "length_ang": 2.046, "bond_order": 0.77, "charge": -0.9, "hydrogen_bonds_accepted": 0, "angle_from_the_leaving_atom": 174}]}, {"point": "saddle 1", "what": "Between the two ends of its descents, Hf6–O5 breaks.", "unstable_mode_per_cm": "75i", "that_mode_mostly_changes": ["O5–Hf6"], "free_energy_at_25_C_kJ_per_mol": {"ωB97M-V": -96.4, "PBE0-D3(BJ)": -60.8, "r²SCAN-D4": -85.6, "LC-ωPBE-D3(BJ)": -87.0, "ωB97M-V in C-PCM": -156.4}, "energy_without_thermal_terms_by_ωB97M-V_kJ_per_mol": -185.4, "centre": "Hf6", "centre's_charge": 1.71, "centre's_neighbours": [{"atoms": "Hf6–O5", "group": "OH(Hf), which leaves", "length_ang": 2.962, "bond_order": 0.11, "charge": -0.85, "hydrogen_bonds_accepted": 1}, {"atoms": "Hf6–O7", "group": "OH", "length_ang": 2.104, "bond_order": 0.59, "charge": -0.87, "hydrogen_bonds_accepted": 1, "angle_from_the_leaving_atom": 78}, {"atoms": "Hf6–O8", "group": "OH", "length_ang": 2.055, "bond_order": 0.75, "charge": -0.91, "hydrogen_bonds_accepted": 0, "angle_from_the_leaving_atom": 134}, {"atoms": "Hf6–O9", "group": "OH", "length_ang": 2.043, "bond_order": 0.75, "charge": -0.91, "hydrogen_bonds_accepted": 0, "angle_from_the_leaving_atom": 75}, {"atoms": "Hf6–O10", "group": "OH", "length_ang": 2.043, "bond_order": 0.79, "charge": -0.89, "hydrogen_bonds_accepted": 0, "angle_from_the_leaving_atom": 143}, {"atoms": "Hf6–O11", "group": "OH₂", "length_ang": 2.302, "bond_order": 0.34, "charge": -0.74, "hydrogen_bonds_accepted": 0, "angle_from_the_leaving_atom": 67}, {"atoms": "Hf6–O12", "group": "OH₂", "length_ang": 2.332, "bond_order": 0.3, "charge": -0.74, "hydrogen_bonds_accepted": 0, "angle_from_the_leaving_atom": 55}]}, {"point": "the products' complex", "molecules": "HfH₇O₆⁻ + HfH₈O₆", "free_energy_at_25_C_kJ_per_mol": {"ωB97M-V": -131.5, "PBE0-D3(BJ)": -99.8, "r²SCAN-D4": -123.1, "LC-ωPBE-D3(BJ)": -125.3, "ωB97M-V in C-PCM": -191.6}, "energy_without_thermal_terms_by_ωB97M-V_kJ_per_mol": -208.6, "centre": "Hf6", "centre's_charge": 1.69, "centre's_neighbours": [{"atoms": "Hf6–O5", "group": "OH(Hf), which leaves", "length_ang": 6.561, "bond_order": 0, "charge": -0.93, "hydrogen_bonds_accepted": 0}, {"atoms": "Hf6–O7", "group": "OH", "length_ang": 2.041, "bond_order": 0.78, "charge": -0.9, "hydrogen_bonds_accepted": 0}, {"atoms": "Hf6–O8", "group": "OH₂", "length_ang": 2.265, "bond_order": 0.36, "charge": -0.74, "hydrogen_bonds_accepted": 0}, {"atoms": "Hf6–O9", "group": "OH", "length_ang": 2.112, "bond_order": 0.59, "charge": -0.87, "hydrogen_bonds_accepted": 1}, {"atoms": "Hf6–O10", "group": "OH₂", "length_ang": 2.241, "bond_order": 0.39, "charge": -0.73, "hydrogen_bonds_accepted": 0}, {"atoms": "Hf6–O11", "group": "OH", "length_ang": 2.032, "bond_order": 0.79, "charge": -0.89, "hydrogen_bonds_accepted": 0}, {"atoms": "Hf6–O14", "group": "OH", "length_ang": 2.049, "bond_order": 0.76, "charge": -0.91, "hydrogen_bonds_accepted": 0}]}], "barrier": {"at_25_C_kJ_per_mol": {"ωB97M-V": 56.4, "PBE0-D3(BJ)": 57.8, "r²SCAN-D4": 54.3, "LC-ωPBE-D3(BJ)": 58.5, "ωB97M-V in C-PCM": 53.3}, "range_over_the_methods_kJ_per_mol": 5.2, "that_range_as_percent_of_ωB97M-V's_barrier": 9, "by_ωB97M-V_it_runs": "from the reactants' complex to saddle 1", "its_parts_by_ωB97M-V_kJ_per_mol": {"energy_in_a_vacuum": 42.7, "the_continuum": 7.4, "zero_point_energy": 2.5, "thermal_enthalpy": -3.1, "minus_T_times_entropy": 6.9}, "the_same_rise_by_the_structures'_B3LYP-D4_kJ_per_mol": 60.0}, "rates": [{"celsius": 25, "barrier_by_ωB97M-V_kJ_per_mol": 56.4, "log10_of_the_rate_per_second_with_1_mol_per_L_of_etchant": {"ωB97M-V": 2.9, "PBE0-D3(BJ)": 2.7, "r²SCAN-D4": 3.3, "LC-ωPBE-D3(BJ)": 2.5, "ωB97M-V in C-PCM": 3.5}}, {"celsius": 80, "barrier_by_ωB97M-V_kJ_per_mol": 57.4, "log10_of_the_rate_per_second_with_1_mol_per_L_of_etchant": {"ωB97M-V": 4.4, "PBE0-D3(BJ)": 4.2, "r²SCAN-D4": 4.7, "LC-ωPBE-D3(BJ)": 4.1, "ωB97M-V in C-PCM": 4.8}}], "net_reaction": {"about": "That bond's reaction with the neutral reagent, between separate molecules in the continuum with no explicit water, each at 1 mol/L but for water, which is pure. Against eight measured equilibria, ωB97M-V's net reactions are 28 kJ/mol (109%) too favourable for the four in which HF replaces a borate's OH, and 6 (47%) off on average for the rest.", "smiles": "O + [OH][Hf]([OH])([OH])[O][Hf]([OH])([OH])[OH] >> [OH][Hf]([OH])([OH])[OH] + [OH][Hf]([OH])([OH])[OH]", "free_energy_at_25_C_kJ_per_mol": {"ωB97M-V": 4.7, "PBE0-D3(BJ)": 6.4, "r²SCAN-D4": 6.4, "LC-ωPBE-D3(BJ)": 4.1, "CCSD(T)": 12.6, "ωB97M-V in C-PCM": 1.8}, "energy_without_thermal_terms_by_ωB97M-V_kJ_per_mol": 36.6}, "starts_in_the_search": 12053, "series": ["M(OH)₃–OM(OH)₃, in which what changes is the element M", "Hf(OH)₃ bound to a metal through O, in which what changes is the group that leaves", "Hf(OH)₃–OHf(OH)₃ with each etchant"], "structures_ang": {"the separate cluster": ["O -1.800 1.002 2.934", "Hf -0.548 -0.175 1.911", "O -1.511 -1.560 0.855", "O 0.728 -0.978 3.224", "O 0.408 0.819 0.498", "Hf 0.603 0.547 -1.441", "O 2.437 0.015 -1.981", "O -0.698 -0.933 -1.832", "O 0.066 2.229 -2.377", "H -2.575 1.449 2.565", "H -1.360 -1.530 -0.115", "H 1.362 -1.684 3.034", "H 3.184 -0.222 -1.414", "H -0.691 -1.492 -2.621", "H 0.396 2.512 -3.241"], "the reactants' complex": ["O -0.249 -2.368 1.104", "Hf -1.689 -0.613 1.026", "O -1.693 -0.628 3.043", "O -3.306 -1.822 0.818", "O 0.161 0.468 0.731", "Hf 1.945 0.418 -0.595", "O 3.035 1.108 1.018", "O 0.685 -0.172 -2.225", "O 1.392 2.356 -1.201", "O 1.879 -1.635 -0.013", "O 3.656 0.207 -1.695", "O -1.324 2.839 -1.157", "O -1.424 -1.015 -1.162", "O -2.599 1.194 0.750", "H 0.664 -2.130 0.647", "H -1.651 -1.889 -1.512", "H -3.664 -2.158 -0.014", "H 2.624 1.418 1.836", "H -1.364 -1.329 3.621", "H 1.833 3.088 -0.747", "H 2.260 -2.291 -0.612", "H 4.545 0.315 -1.330", "H -3.562 1.272 0.700", "H -0.043 -2.701 1.990", "H -1.735 2.248 -0.487", "H -0.557 -0.686 -1.650", "H -0.354 2.636 -1.139", "H 0.090 1.354 1.118", "H 0.446 0.516 -2.862"], "saddle 1": ["O 0.459 -2.118 3.511", "Hf 0.141 -0.450 2.354", "O 1.482 -1.468 0.772", "O 1.891 0.432 3.032", "O 0.005 0.993 0.772", "Hf -0.403 0.617 -2.138", "O 0.609 -1.150 -1.609", "O 0.637 1.199 -3.812", "O -1.224 2.437 -1.706", "O -1.680 -0.165 -3.528", "O -2.121 -0.263 -0.883", "O 1.526 1.477 -1.148", "O -1.126 0.504 3.629", "O -1.434 -1.392 1.288", "H 0.976 -2.892 3.253", "H 2.413 -1.203 0.794", "H 2.252 1.215 2.595", "H 0.158 -1.972 -1.849", "H 1.451 1.695 -3.647", "H -0.501 1.789 0.986", "H 1.162 -1.348 -0.197", "H -2.697 -0.851 -1.393", "H -1.647 -2.327 1.402", "H -1.448 -0.059 -4.461", "H 2.303 0.901 -1.208", "H -0.812 1.142 4.285", "H 1.133 1.353 -0.213", "H -1.637 2.671 -0.865", "H -1.869 -0.764 -0.015"], "the products' complex": ["O 4.018 0.203 0.014", "Hf 2.328 -0.021 -1.136", "O 1.470 1.393 0.434", "O 3.033 -1.550 -2.305", "O 2.944 1.494 -2.403", "Hf -2.345 0.034 1.194", "O -3.867 1.308 0.722", "O -0.453 -1.108 1.690", "O -1.034 1.644 0.809", "O -1.713 -0.549 -0.876", "O -2.521 0.186 3.212", "O 1.398 -1.538 0.038", "O 0.387 0.262 -1.973", "O -3.469 -1.671 1.025", "H 4.185 0.931 0.626", "H 0.455 1.497 0.592", "H 3.570 -1.345 -3.082", "H -4.775 0.979 0.670", "H -0.044 -0.977 2.558", "H -1.352 2.400 0.298", "H -1.873 -1.453 -1.183", "H -2.023 -0.339 3.852", "H 1.910 1.471 1.292", "H 0.216 1.052 -2.503", "H 1.352 -2.444 -0.297", "H -0.837 -0.204 -1.341", "H 0.314 -1.293 1.006", "H 2.401 1.791 -3.146", "H -3.677 -2.152 0.214"]}, "run_times": ["search by a learned potential (OrbMol-v2) plus a model of solvation (29 atoms): 612 s on 32 vCPUs (AMD EPYC).", "convergence of saddles, with the descents to their ends, by B3LYP-D4 in C-PCM water, in PySCF, 3 runs (29 atoms): 799 to 1,172 s each on 16 vCPUs (AMD EPYC, Intel Xeon).", "relaxation of the lowest candidates by B3LYP-D4 in C-PCM water, in PySCF, 4 runs (29 atoms): 447 to 987 s each on 16 vCPUs (AMD EPYC).", "search by a learned potential (OrbMol-v2) plus a model of solvation, 5 runs (14 to 29 atoms): 150 to 671 s each on 16 vCPUs (AMD EPYC).", "vibrations by B3LYP-D4 in C-PCM water, in PySCF, 3 runs (29 atoms): 890 to 1,515 s each on 32 vCPUs (AMD EPYC, Intel Xeon).", "def2-TZVPD single points in PySCF, in four functionals in SMD water, and in ωB97M-V also in C-PCM and a vacuum, 7 runs (29 atoms): 895 to 1,250 s each on 8 vCPUs (AMD EPYC).", "relaxation of the lowest candidates by B3LYP-D4 in C-PCM water, in PySCF (15 atoms): 427 s on 8 vCPUs (AMD EPYC).", "vibrations by B3LYP-D4 in C-PCM water, in PySCF (15 atoms): 311 s on 16 vCPUs (AMD EPYC).", "search by a learned potential (OrbMol-v2) plus a model of solvation, with no result as it stopped with an error: 64 s on 16 vCPUs (AMD EPYC).", "relaxation of the lowest candidates by B3LYP-D4 in C-PCM water, in PySCF, 3 runs (3 to 14 atoms): 17 to 189 s each on 4 vCPUs (AMD EPYC).", "vibrations by B3LYP-D4 in C-PCM water, in PySCF, 3 runs (3 to 14 atoms): 7 to 258 s each on 4 vCPUs (AMD EPYC, Intel Xeon).", "search by a learned potential (OrbMol-v2) plus a model of solvation, 2 runs (3 to 9 atoms): 10 to 290 s each on 4 vCPUs (AMD EPYC).", "def2-TZVPD single points in PySCF, in four functionals in SMD water, and in ωB97M-V also in C-PCM and a vacuum, 4 runs (3 to 15 atoms): 18 to 422 s each on 4 vCPUs (AMD EPYC)."]}